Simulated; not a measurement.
{"formula": "La7MnCl12", "space_group": "R-3", "property": "refractive index and optical absorption", "method": {"name": "r²SCAN+rVV10 by independent particles, moved to HSE06's gap, without excitons, local fields, phonons or spin–orbit coupling", "program": "dft", "known_error": "We have no test on magnets, and in our tests on 54 other crystals with direct gaps over 1.2 eV, it missed the refractive index measured below the gap by 3% on average."}, "notes": ["In a magnet one shift for all transitions is crude, and those within an ion's own shell, which colour many such crystals, are missing. r²SCAN+rVV10 misplaces the f levels of La, so the transitions from or to them are unreliable.", "HSE06 can hold up moments and open a false gap in a compound that is really a metal, as many with one d electron or a mixed valence are.", "The onsets share the error of HSE06's gap. In our tests on 44 magnetic insulators of 3d metals, HSE06 missed the measured gap, mostly an edge of absorption, by 0.7 eV on average, and was usually too wide.", "The remaining notes are on the crystal's structure and ground state.", "Without a U, the gap in r²SCAN+rVV10 of a compound with moments on an open d shell can be several times too narrow.", "r²SCAN+rVV10 can choose the wrong magnetic order, or give one to a crystal that really has none."], "caution": "Some of these results are doubtful; see the notes after them.", "values": {"refractive_index_at_long_wavelengths": 2.99, "electronic_permittivity": 8.95, "refractive_index_at_589_nm": 2.25, "refractive_index_at_589_nm_by_polarisation": {"across c": 2.16, "along c": 2.52}, "birefringence_at_long_wavelengths": 1.305, "birefringence_at_589_nm": 0.361, "abbe_number": null, "onset_of_direct_absorption_at_1_per_μm_eV": 0.53, "onset_above_band_gap_eV": 0.01, "onset_of_direct_absorption_at_10_per_μm_eV": 0.55, "direct_absorption_at_589_nm_per_μm": 21, "efficiency_of_an_ideal_solar_cell_0.5_μm_thick_by_direct_absorption_percent": 15.0}, "structure": {"cell": {"a": 14.817, "c": 10.129}, "sites": [["La", "3a", 0, 0, 0], ["La", "18f", 0.036, 0.1663, 0.3446], ["Mn", "3b", 0, 0, 0.5], ["Cl", "18f", 0.0233, 0.5746, 0.1635], ["Cl", "18f", 0.0405, 0.1756, 0.8432]], "relaxed_in": "r²SCAN+rVV10", "starting_structure": "a calculated one from the Alexandria database"}, "ground_state": {"method": "r²SCAN+rVV10", "program": "dft", "energy_above_hull_meV_per_atom": 95, "magnetic_order": "antiferromagnetic", "kind_of_order_is_decided_in_this_method": false}, "notes_on_the_results": {"notes": ["Every transition is moved up by 0.18 eV, which makes the least direct gap 0.53 eV, as in HSE06. That is also its band gap, to within 0.02 eV.", "The transition across r²SCAN+rVV10's least direct gap is weak: its Kane energy 2|p|²/m is 0.17 eV, as a mean over polarisations (0.00 across c and 0.50 along c). The first transition at that point whose mean Kane energy is 1 eV or more lies 2.63 eV higher. But absorption is strong just above that gap, so the transition across the least direct gap doesn't describe the edge.", "Some polarisation reaches 1 per μm at 0.53 eV, and at 0.92 eV all of them do, a spread of 0.39 eV. By axis, it is first reached at 0.92 eV across c and 0.53 eV along c.", "Up to 8 eV, the mean ε₂, smoothed by 0.1 eV, has 5 peaks, of which the lowest in energy and the most prominent are 8.3 at 0.6 eV, 5.2 at 2.1 eV, 4.4 at 3.1 eV and 6.1 at 4.4 eV.", "Light of 589 nm lies above the direct gap, so the index there is the real part of a complex one, which we haven't tested and which can change fast with the wavelength. The mean index doesn't rise from 656 nm to 486, where it is 2.39 and 1.91, so it has no Abbe number.", "Sunlight (AM1.5G) offers 66.2 mA/cm² above the band gap of 0.52 eV, of which a film 500 nm thick on a mirror, with no reflection at its front, absorbs 63.1. With only the radiative loss of a perfect absorber with that gap, a film's efficiency would be 15.0%.", "Where absorption is strong near so narrow a direct gap, a small error in that gap changes the index greatly, even at long wavelengths. So the index, the permittivity and any birefringence may be far off."]}, "run_times": {"this_property": ["HSE06 single point with band energies (40 atoms, 4 k-points, bands at 5 k-points, spin-polarised): 79 s on 32 vCPUs (AMD EPYC).", "PBEsol+U single point, 4 runs (40 atoms, 4 k-points, spin-polarised): 16 to 38 s each on 4 vCPUs, summing to 1.9 min.", "PBEsol+U search for the lowest filling of the orbitals (40 atoms, 4 k-points, spin-polarised, light settings): 2.0 min on 4 vCPUs (AMD EPYC).", "HSE06 single point (40 atoms, 4 k-points, spin-polarised): 23 s on 32 vCPUs (AMD EPYC).", "r²SCAN+rVV10 single point with independent-particle optics (40 atoms, 32 k-points, 575 bands, k·p interpolation between the k-points, spin-polarised): 5.2 min on 16 vCPUs (Intel Xeon).", "r²SCAN+rVV10 single point with independent-particle optics (40 atoms, 32 k-points, 1 k-point for the optics, 230 empty bands, spin-polarised): 1.9 min on 16 vCPUs (AMD EPYC).", "Together these used 3.1 vCPU-hours."]}}